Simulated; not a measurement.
{"material": "A free film of zinc blende (F-43m) GaN with (110) faces, 10 layers of cations thick, in a 2×2 cell, at its crystal's own lattice, with 3 × (HF taken up) on each face of the cell", "series": ["A free film of a compound in the phase zinc blende (F-43m) with (110) faces, 10 layers of cations thick, in a 2×2 cell, at its crystal's own lattice, with 3 × (HF taken up) on each face of the cell. What changes is the compound.", "A free film of zinc blende (F-43m) GaN with (110) faces, 10 layers of cations thick, in a 2×2 cell, at its crystal's own lattice, with both faces ended alike. What changes is the ending."], "method": "Plane-wave PAW DFT in VASP 6.6.1, with static nuclei and a 600 eV cutoff, on a neutral periodic film of Ga40N40F6H6 with 14 Å of vacuum and a dipole correction. It was cut from the crystal's r²SCAN+rVV10 structure (indexed on a cell of 4.501, 4.501 and 4.501 Å at 90.0°, 90.0° and 90.0°), with a face of 6.365 × 9.002 Å at 90.0°. Energies are on a 3×1 k-mesh that is shifted off Γ. Levels are on a 3×2 one with Γ, which can miss a band's edge, and so are HSE06's energies, as differences from r²SCAN+rVV10's. One-shot HSE06 is HSE06's energy and levels on r²SCAN+rVV10's orbitals, without self-consistency. There is no vibrational energy, substrate or electrode. The learned potential PET-MAD, with an electrostatic term of ours, relaxed 543 arrangements of a face on 1 cut of the crystal, with the inside held, and then 37 whole films. It also relaxed 1 start made from the forms that like films take at another thickness or strain, in a smaller cell or in a like compound. With steps from PET-MAD, r²SCAN+rVV10 relaxed 3 structures, and this is the lowest that keeps the phase. The others ended +0.03 and +0.05 eV from it. No larger cell was searched, and no other phase unless this film or a like one fell into it. Its cations were cut only as they can be in the face's smallest cell. Every atom was free, with no symmetry. The other functionals' values are single points on that structure and on its crystal's. By our own marks, a film keeps its phase if at most a twentieth of its middle layers' bonds break, as few are new, and as vectors they lie within 0.35 Å of the crystal's on average. A bond that moves by over 1.2 Å counts as broken.", "known_errors": ["We have no measured energy for this sort of ending.", "The crystals' ionisation energies in HSE06, one-shot or self-consistent, against 9 from photoemission on oxides and GaN: 7% off on average (our mark is 10%), and 3 are too large in size; the changes between them are 71% off (mark 50%), and 24 of 27 go the right way. This missed our marks.", "A search with twice the effort, from another seed, found a lower form, by over 0.02 J/m², in 3 of 34 films with an ending or moved ions that keep their phase. The largest gain was 0.09 J/m², or 8% of their mean surface energy.", "The records give the forms so found, but a film with no such start may have missed as much.", "With hydrogen on the faces, the levels depend on which of several nearly tied arrangements is lowest. In 33 of our first 94 watered films with several forms, those within 0.1 eV of each other differed by over 0.5 eV in the vacuum's step, and by up to 1.9 eV, or 30% of an ionisation energy.", "In PBEsol, Quantum ESPRESSO's energies for each area differ from VASP's by 1.1% on average, in 82 of our bare films.", "On average over the 22 of our bare GaN films that had both, one-shot HSE06 differs from self-consistent HSE06 by 0.2% in the energy for each area, +0.15 eV (+2.4%) in the ionisation energy and -0.00 eV (-0.1%) in the gap."], "thickness_at_the_crystal's_density_nm": 1.59, "r²SCAN+rVV10_phase": "Of the 96 bonds that its middle has as cut, it has broken 0, and it has made 0 new. As vectors they lie 0.01 Å from the crystal's. The coordination there is 4.0. So it keeps its phase.", "energies": {"about": "The film's energy over that of its crystal and the gases, for the area of its two faces, so it's their mean. The cell takes up 6 HF, as free molecules at 0 K.", "surface_energy_J_per_m2": {"r²SCAN+rVV10": -0.01, "r²SCAN": -0.159, "PBEsol": -0.092, "LDA": -0.167, "one-shot HSE06": -0.121}, "the_compound's_usual_phase": "wurtzite (P6₃mc)", "the_film's_energy_over_that_phase's_crystal_and_the_gases_meV_per_cation": {"r²SCAN+rVV10": 11.8, "r²SCAN": -14.7, "PBEsol": -4.6, "LDA": -18.4, "one-shot HSE06": -3.7}, "its_own_crystal's_part_of_that_meV_per_cation": {"r²SCAN+rVV10": 13.6, "r²SCAN": 13.8, "PBEsol": 11.9, "LDA": 11.4, "one-shot HSE06": 17.9}, "coverage": "5.24 × (HF taken up) per nm²", "energy_of_the_change_from_the_bare_film_eV": {"for": "each (HF taken up)", "r²SCAN+rVV10": -2.704, "r²SCAN": -2.609, "PBEsol": -2.42, "LDA": -2.729, "one-shot HSE06": -2.453, "methods_agree_on_the_sign": "yes"}}, "r²SCAN+rVV10_stress": {"about": "The film's stress beyond its crystal's, as the mean of its two faces. It's positive where a face would shrink, and x is along the cell's first axis.", "surface_stress_N_per_m": {"xx": -0.86, "yy": -0.29, "xy": 0.01}}, "levels_eV": {"the_top's_vacuum_over_the_bottom's": {"r²SCAN+rVV10": -0.01, "r²SCAN": -0.01, "PBEsol": -0.01, "LDA": -0.01}, "about_the_edges": "Against the vacuum beside each face. The film's own edges are its last filled and first empty levels, wherever in the film they lie. The crystal's edges are those of the bulk, placed by the mean potential at the middle layers' cations, so they leave out surface states and confinement.", "the_film's_own_edges": {"r²SCAN+rVV10": {"top": {"ionisation_energy": 7.1, "electron_affinity": 5.14}, "bottom": {"ionisation_energy": 7.11, "electron_affinity": 5.14}, "gap": 1.96}, "one-shot HSE06": {"top": {"ionisation_energy": 7.73, "electron_affinity": 4.82}, "bottom": {"ionisation_energy": 7.74, "electron_affinity": 4.83}, "gap": 2.91}}, "the_crystal's_edges": {"r²SCAN+rVV10": {"top": {"ionisation_energy": 7.44, "electron_affinity": 5.34}, "bottom": {"ionisation_energy": 7.45, "electron_affinity": 5.34}, "gap": 2.1}, "one-shot HSE06": {"top": {"ionisation_energy": 7.99, "electron_affinity": 5.02}, "bottom": {"ionisation_energy": 7.99, "electron_affinity": 5.03}, "gap": 2.96}}, "change_in_the_crystal's_ionisation_energy_from_the_bare_film_as_the_faces'_mean": {"r²SCAN+rVV10": 1.32, "one-shot HSE06": 1.31, "methods_agree_on_the_sign": "yes"}}, "r²SCAN+rVV10_structure": {"about": "Coordinations are Hoppe's effective ones, with their weighted bond lengths. An anion's charge is Bader's, with its hydrogens'. A face's anions are those down to 1.2 Å under its outer layer of cations.", "space_group_within_0.05_A": "P1", "its_cut_leaves_two_like_faces": true, "the_crystal": {"coordination": 4.0, "bond_A": 1.949, "bader_charge_e": 1.61, "anions": ["4 N on 4 cations at 1.95 Å, -1.61 e"]}, "layers_of_cations_from_the_top": {"coordination": [3.7, 4.0, 4.0, 4.0, 4.0, 4.0, 4.0, 4.0, 4.0, 3.7], "bond_A": [1.882, 1.946, 1.95, 1.948, 1.948, 1.948, 1.948, 1.95, 1.946, 1.882], "bader_charge_e": [1.7, 1.62, 1.61, 1.61, 1.61, 1.61, 1.61, 1.61, 1.62, 1.7]}, "spacings_between_them_A": [1.536, 1.604, 1.584, 1.592, 1.589, 1.592, 1.584, 1.604, 1.536], "their_changes_from_the_crystal's_percent": [-3.5, 0.8, -0.5, 0.1, -0.2, 0.0, -0.5, 0.8, -3.5], "each_face's_anions_and_any_foreign_ones_inside": {"top": ["3 F on 1 cation at 1.79 Å, -0.75 e", "1 N on 3 cations at 1.86 Å, -1.49 e", "3 NH on 3 cations at 1.94 Å, -1.03 e"], "bottom": ["3 F on 1 cation at 1.79 Å, -0.75 e", "1 N on 3 cations at 1.86 Å, -1.49 e", "3 NH on 3 cations at 1.94 Å, -1.03 e"]}, "cell_A": [[6.365, 0.0, 0.0], [0.0, 9.002, 0.0], [0.0, 0.0, 31.1]], "fractional_positions": {"F": "0.7673 0.3737 0.7754; 0.2270 0.3732 0.7751; 0.2348 0.8861 0.7715; 0.5119 0.6360 0.2286; 0.5189 0.1229 0.2250; 0.9788 0.1236 0.2246", "H": "0.4859 0.0645 0.7564; 0.9967 0.5565 0.7554; 0.0114 0.0612 0.7553; 0.7349 0.8112 0.2448; 0.7498 0.3066 0.2446; 0.2610 0.8145 0.2437", "Ga": "0.7494 0.2514 0.7309; 0.2468 0.2521 0.7304; 0.2555 0.7452 0.7300; 0.7391 0.7242 0.7234; 0.4963 0.4985 0.6806; 0.4960 0.9966 0.6793; 0.0013 0.9974 0.6787; 0.9999 0.4939 0.6785; 0.7482 0.2482 0.6280; 0.2500 0.7475 0.6278; 0.2493 0.2475 0.6277; 0.7474 0.7470 0.6273; 0.4984 0.9979 0.5769; 0.9988 0.4976 0.5768; 0.9992 0.9981 0.5768; 0.4989 0.4977 0.5767; 0.2488 0.2477 0.5256; 0.7487 0.7476 0.5256; 0.7490 0.2476 0.5256; 0.2491 0.7477 0.5255; 0.4989 0.9978 0.4746; 0.9990 0.4977 0.4745; 0.4988 0.4977 0.4745; 0.9989 0.9977 0.4744; 0.2487 0.2478 0.4234; 0.7483 0.7482 0.4234; 0.7490 0.2477 0.4233; 0.2493 0.7479 0.4232; 0.9999 0.4971 0.3728; 0.4980 0.9976 0.3725; 0.4973 0.4975 0.3722; 0.9992 0.9983 0.3721; 0.7471 0.2440 0.3216; 0.7454 0.7475 0.3214; 0.2507 0.7467 0.3208; 0.2504 0.2486 0.3195; 0.0073 0.4743 0.2767; 0.4910 0.4953 0.2701; 0.4999 0.0022 0.2698; 0.9973 0.0014 0.2691", "N": "0.4978 0.1296 0.7295; 0.4935 0.6259 0.7295; 0.9999 0.6272 0.7294; 0.9982 0.1275 0.7286; 0.7504 0.8749 0.6797; 0.7479 0.3726 0.6791; 0.2487 0.3721 0.6787; 0.2473 0.8734 0.6785; 0.4991 0.1223 0.6282; 0.9984 0.6229 0.6281; 0.9983 0.1233 0.6278; 0.4989 0.6218 0.6276; 0.7489 0.8732 0.5768; 0.2488 0.3727 0.5767; 0.7489 0.3726 0.5767; 0.2487 0.8728 0.5766; 0.4989 0.1228 0.5257; 0.9989 0.6229 0.5257; 0.9989 0.1226 0.5256; 0.4990 0.6228 0.5255; 0.2488 0.3728 0.4746; 0.7489 0.8728 0.4746; 0.7490 0.3728 0.4744; 0.2489 0.8728 0.4743; 0.4988 0.1228 0.4235; 0.4989 0.6228 0.4234; 0.9988 0.1227 0.4234; 0.9987 0.6234 0.4233; 0.2484 0.3719 0.3725; 0.7489 0.8735 0.3723; 0.7489 0.3729 0.3720; 0.2481 0.8723 0.3718; 0.4995 0.6235 0.3216; 0.4981 0.1222 0.3214; 0.9990 0.1226 0.3209; 0.9963 0.6250 0.3204; 0.7484 0.8775 0.2715; 0.7466 0.3772 0.2707; 0.2530 0.3760 0.2706; 0.2489 0.8796 0.2706"}}, "run_times": ["a search of the faces with the learned potential PET-MAD, 5 runs (20 to 92 atoms): 64 to 544 s each on 16 vCPUs (AMD EPYC, Intel Xeon).", "relaxations with the learned potential PET-MAD, 2 runs (92 atoms): 32 to 33 s each on 8 vCPUs (AMD EPYC).", "a film's PBEsol single point in Quantum ESPRESSO (20 atoms): 205 s on 16 vCPUs (AMD EPYC).", "a crystal's PBEsol single point in Quantum ESPRESSO (2 atoms): 15 s on 8 vCPUs (Intel Xeon)."]}